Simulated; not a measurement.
{"formula": "In2(CN2)3", "space_group": "R-3c", "property": "point defect", "of": {"defect": "O on N's site"}, "method": {"name": "DD-RSH-CAM supercell at one k-point, with the atoms held where r²SCAN left them after a search in PBEsol, and corrected for its size", "program": "VASP 6.6.1, with our DFT code for the band gap and the permittivities, and pydefect 0.10.1 for the correction", "known_error": "Seventeen donors' levels were 0.19 eV from measured ones on average, but the six deeper than 0.1 eV were 0.4 off and the worst 1.7."}, "notes": ["Charges from +1 to −1 were calculated, in a supercell of 66 atoms whose images lie 10.3 Å apart. There, at one mean-value k-point, away from Γ, VASP relaxed ten defect structures with PBEsol, and then, with r²SCAN, the best at each charge that the defect held. A relaxation stops, often at its first step in the second functional, once it is predicted to gain under 4 meV more in the first or 8 meV in the second, and that gain is counted. One that runs out of steps may have up to 50 meV left. The size correction (after Kumagai and Oba) uses a static permittivity of 6.3 to 14.2 by axis.", "VASP then ran DD-RSH-CAM on four of the defect's structures and on the perfect cell, with the atoms held. Those are the states that were stable in r²SCAN or might become so, and the hybrid hasn't tested any other charge. The valence-band top is the perfect cell's highest level, moved by r²SCAN's step from its k-point to the true top, and the gap of 4.7 eV is DD-RSH-CAM's by our DFT code. DD-RSH-CAM's share of exact exchange falls from 100% at short range to 26% at long range, which is the inverse of the crystal's electronic permittivity, and is half way between at 0.4 Å.", "Only the nearest neighbours are listed, so longer bonds may be left out.", "The remaining notes are on the crystal's structure and ground state.", "The gap in r²SCAN is typically 20 to 30% too narrow, by our tests."], "caution": "Some of these results are doubtful; see the notes after them.", "values": {"host_band_gap_eV": 4.69, "stable_charges": [1, 0, -1], "further_charges_may_be_stable": true, "transition_levels": [{"charges": "+1/0", "above_valence_band_eV": 4.01, "below_conduction_band_eV": 0.68}, {"charges": "0/-1", "above_valence_band_eV": 4.37, "below_conduction_band_eV": 0.32}]}, "structure": {"cell": {"a": 6.094, "c": 28.914}, "sites": [["In", "12c", 0, 0, 0.1638], ["C", "18e", 0.303, 0, 0.25], ["N", "36f", 0.0047, 0.3987, 0.9574]], "relaxed_in": "r²SCAN", "starting_structure": "a calculated one from the Alexandria database"}, "ground_state": {"method": "r²SCAN", "program": "our DFT code", "energy_above_hull_meV_per_atom": 0, "magnetic_order": "none"}, "notes_on_the_results": {"notes": ["As the Fermi level rises through the gap, the defect's charge goes from +1 to 0, then −1. (+1/0) lies 4.01 eV above the valence-band top and 0.68 eV below the conduction-band bottom. (0/−1) lies 4.37 eV above the valence-band top and 0.32 eV below the conduction-band bottom.", "Counting from the valence-band top, the study from r²SCAN's energies, in HSE06's gap of 3.4 eV, has (+1/0) at 2.47 eV. That puts (+1/0) 0.89 eV below HSE06's conduction-band bottom. That study's energy at a charge of 0 isn't plain r²SCAN's, whose self-interaction tends to spread a carrier. The trapped electron's energy is taken from its orbital, as calculated in the same structure without that carrier. Not all of that study's levels are settled.", "At a charge of +1, it has 1 C at 1.21 Å, where N had 1 C at 1.22 Å. At a charge of 0, with one unpaired electron and 54% of the atoms' spin on one C, it has 1 C at 1.29 Å, where N had 1 C at 1.22 Å. At a charge of −1, it has 1 C at 1.36 Å, where N had 1 C at 1.22 Å.", "At a charge of +1, DD-RSH-CAM leaves a force of 1.4 eV/Å, net of any in the perfect cell, on an atom, so that state might gain up to some tenths of an eV by relaxing. With self-interaction taken out, the study in r²SCAN traps an electron 0.89 eV from the conduction-band bottom, at a charge of 0. Methods can differ by half an eV or more on such a carrier, even on one structure.", "No starting structure put a second electron into the first one's distortion, so a state with two may lie lower than any here, which would deepen its level or add one."]}, "run_times": {"this_property": ["Our DFT code, r²SCAN DFPT permittivity and Born charges with their ground state (22 atoms, 49 k-points, further k-points of its own for the field's response): 22 s on 16 vCPUs (AMD EPYC).", "Our DFT code, RPA@r²SCAN dielectric matrix at one q-point with its ground state (22 atoms, 4 k-points, 1,293 empty bands, 150 eV screening cutoff): 50 s on 16 vCPUs (Intel Xeon).", "Our DFT code, DD-RSH-CAM single point (22 atoms, 32 k-points): 29 s on 16 vCPUs (AMD EPYC).", "Our DFT code, DD-RSH-CAM's screened stand-in single point with band energies (22 atoms, 32 k-points, bands at 1 k-point): 35 s on 16 vCPUs (AMD EPYC).", "Our DFT code, r²SCAN single point (22 atoms, 32 k-points): 6 s on 4 vCPUs (Intel Xeon Platinum 8375C).", "Our DFT code, HSE06 single point with band energies (22 atoms, 32 k-points, bands at 1 k-point): 28 s on 16 vCPUs (AMD EPYC).", "Our DFT code, r²SCAN single point with band energies (22 atoms, 64 k-points, bands at 4 k-points): 2 s on one H100 GPU.", "Our DFT code, r²SCAN DFPT Γ-point phonons, permittivity and Born charges with their ground state (22 atoms, 49 k-points, further k-points of its own for the field's response): 2.1 min on 4 vCPUs (AMD EPYC).", "pydefect, finite-size charge corrections, 14 runs: 2 to 3 s each on 4 vCPUs, summing to 37 s.", "Its runs, timed or not, include those on the perfect crystal, and the semilocal search for the defect's structures."]}}